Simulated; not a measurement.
{"formula": "Zr2Co2In", "space_group": "P4/mbm", "property": "dilute substitutional solute", "of": {"solute": "Fe"}, "method": {"name": "r²SCAN supercell, relaxed in a fixed cell and corrected for its strain", "program": "dft", "known_error": "In pure non-magnetic metals, plain r²SCAN missed 22 measured heats of solution by 0.13 eV on average and up to 0.5, 32 changes of volume by 0.6 Å³ and up to 3.8, with transition metals' the worst, and 18 bindings with a vacancy by 0.07 eV and up to 0.2, and all three heats at saturation were 0.3 to 0.7 eV too high; no compound was checked; no magnet was checked in this functional."}, "notes": ["One atom of Fe took the place of one of Co or In or Zr in an antiferromagnetic supercell of 60 atoms that repeats every 10.2 Å, and the atoms were relaxed in the fixed cell. Each of three unlike sites was calculated.", "The remaining notes are on the crystal's structure and ground state.", "r²SCAN puts the magnetic metals Cr, Fe and Co too low in energy beside many of their compounds, so one that has been made can seem unstable, most of all where that element is among its competing phases.", "r²SCAN can give a metal moments that are too large, or that the real one lacks, and can choose the wrong order."], "structure": {"cell": {"a": 7.23, "c": 3.336}, "sites": [["Zr", "4g", 0.1738, 0.6738, 0], ["Co", "4h", 0.3826, 0.8826, 0.5], ["In", "2b", 0, 0, 0.5]], "relaxed_in": "r²SCAN", "starting_structure": "a calculated one from the Materials Project"}, "values": {"replaces": "Co", "heat_of_solution_from_its_element_eV": 0.4, "chemical_potential_of_the_replaced_atom_for_that_heat_from_its_element_eV": -0.11, "heat_of_solution_at_saturation_eV": 0.72, "change_of_volume_Å3_per_solute_atom": 2.2, "solute_moment_μB": 2.4}, "ground_state": {"method": "r²SCAN", "program": "dft", "energy_above_hull_meV_per_atom": 1, "magnetic_order": "antiferromagnetic"}, "notes_on_the_results": {"notes": ["Its heat of solution on Co is 0.40 eV, counted from ferromagnetic bcc Fe (space group Im-3m). That is for the growth of the host that favours the solute most, with a chemical potential, counted from the element at 0 K, of −0.11 eV for Co, in equilibrium with solid ZrCo from the Materials Project, solid Co₂ZrIn from the Materials Project and solid Zr₅Co₂In₄ (structure by analogy). The heat would be 1.32 eV on In and 1.50 eV on Zr, in the growth that favours each. At saturation the heat on Co is 0.72 eV, with chemical potentials, counted from the elements at 0 K, of −0.33 eV for Fe and −0.11 eV for Co, in equilibrium with solid ZrCo from the Materials Project, solid Co₂ZrIn from the Materials Project, solid Zr₅Co₂In₄ (structure by analogy) and solid FeCo from the Materials Project. That heat depends on how stable solid Zr₅Co₂In₄ really is, for which only a predicted structure was used. The higher the heat at saturation, the less dissolves. r²SCAN puts the magnetic metal Fe too low in energy beside many of its compounds, so a heat that is counted from it may be some tenths of an eV too high, above all where the solute loses its moment.", "With the Fe on Co, relaxing moves the nearest atoms: 1 Co by 0.05 Å inwards; 6 Zr by 0.03 Å outwards. The Fe ends 0.06 Å off the site, and as nearest neighbours has 1 Co at 2.29 Å and 6 Zr at 2.73 to 2.78 Å. By the cell's stress and the host's bulk modulus, each atom of Fe would swell the crystal by 2.2 Å³, or 12% of a mean atom's volume. The Fe has a moment of 2.43 μB. A real solute's may fluctuate or be screened, which this calculation can't show, and its size and heat depend on it. The cell has a net moment of 1.55 μB, along the solute's.", "On In the Fe would change the volume by −6.5 Å³, has a moment of 3.18 μB, and has 4 Co at 2.79 to 2.89 Å, 8 Zr at 3.10 Å and 2 In at 3.33 Å. On Zr it would change the volume by −7.5 Å³, has a moment of 3.18 μB, and has 6 Co at 2.50 to 2.73 Å and 4 In at 3.17 Å.", "No site between the atoms was calculated. Each cell was relaxed again after the Fe had been pushed 0.3 Å off its place, so that no symmetry could hold it. That gained no more than 0.02 eV. A lower form may still have been missed. Zero-point motion and the entropy of vibrations are left out."]}, "run_times": {"this_property": ["Choice of a supercell: 2 s on 16 vCPUs (Intel Xeon).", "r²SCAN single point, 12 runs (spin-polarised): from 21 s (10 atoms, 882 k-points) to 7.1 min (60 atoms, 147 k-points) on 16 vCPUs, summing to 28 min.", "r²SCAN relaxation in a fixed cell, 9 runs (60 atoms, 16 k-points, spin-polarised): from 69 s (3 steps) to 7.9 min (7 steps) on 16 vCPUs, summing to 27 min.", "Together these used 15 vCPU-hours.", "Its runs, timed or not, include those on the perfect crystal, but not any shared ones behind its elements' energies and its competing phases."]}}